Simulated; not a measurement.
{"formula": "Hg4SiSe6", "space_group": "Cc", "property": "effective masses", "method": {"name": "r²SCAN+rVV10 without spin–orbit coupling or phonons, as the bare bands' conductivity masses, averaged over each edge's carriers at 300 K", "program": "The DFT code and BoltzTraP2 26.3.1"}, "notes": ["A carrier's mass is the harmonic mean over directions.", "The distance to the next band is the least at one k-point, among the states within 0.1 eV of the edge.", "Spin–orbit coupling on its heavy atoms can change the masses markedly."], "caution": "Some of these results are doubtful; see the notes after them.", "structure": {"cell": {"a": 12.873, "b": 7.449, "c": 12.806, "beta": 109.63}, "sites": [["Hg", "4a", 0, 0.0388, 0], ["Hg", "4a", 0.1195, 0.2992, 0.3468], ["Hg", "4a", 0.3047, 0.3855, 0.6949], ["Hg", "4a", 0.3204, 0.0862, 0.0205], ["Si", "4a", 0.0555, 0.2378, 0.7596], ["Se", "4a", 0.0968, 0.4813, 0.6731], ["Se", "4a", 0.1286, 0.279, 0.946], ["Se", "4a", 0.132, 0.0056, 0.2105], ["Se", "4a", 0.3142, 0.2634, 0.5043], ["Se", "4a", 0.3704, 0.2527, 0.2171], ["Se", "4a", 0.4296, 0.2476, 0.886]], "relaxed_in": "r²SCAN+rVV10", "starting_structure": "a measured one from the Crystallography Open Database"}, "values": {"electron_mass_mₑ": 0.094, "electron_masses_by_direction_mₑ": {"at 11° from [10−1]": 0.07, "across that direction": 0.11}, "electron_density_of_states_mass_mₑ": 0.088, "effective_density_of_conduction_states_at_300_K_per_cm3": 6.5e+17, "conduction_bottom_at": "Γ", "distance_to_the_next_conduction_band_eV": 1.34, "hole_mass_mₑ": 0.92, "hole_masses_by_direction_mₑ": {"at 11° from [10−1]": 0.55, "along b": 1.3, "at 11° from [101]": 1.4}, "hole_density_of_states_mass_mₑ": 1.3, "effective_density_of_valence_states_at_300_K_per_cm3": 3.6e+19, "valence_top_at": "Γ", "distance_to_the_next_valence_band_eV": 0.0}, "ground_state": {"method": "r²SCAN+rVV10", "program": "dft", "energy_above_hull_meV_per_atom": 6, "magnetic_order": "none"}, "notes_on_the_results": {"notes": ["The gap of these bands, 0.32 eV, is well under HSE06's with spin–orbit coupling, 0.65, so a light band's mass is probably too light.", "The remaining notes are on the crystal's structure and ground state.", "The ground state's band edges weren't searched for again with spin–orbit coupling, so its gap with that may be too wide.", "In r²SCAN+rVV10, a gap as narrow as this crystal's is often half the real one, or less."], "on_the_method": {"known_error": "These bands' gap is far from HSE06's, which our tests don't cover, and a light band's mass can then be off by a factor of two or more."}}, "run_times": {"this_property": ["r²SCAN+rVV10 single point with band energies, 7 runs (22 atoms, 50 k-points): from 17 s (bands at 1 k-point) to 4.0 min (bands at 320 k-points) on 16 vCPUs (AMD EPYC), summing to 14 min.", "BoltzTraP2, band interpolation and Boltzmann transport (22 atoms, 8 bands, 592 irreducible k-points): 14 s on 4 vCPUs (AMD EPYC).", "Together these used 3.9 vCPU-hours."]}}